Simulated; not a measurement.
{"material": "amorphous Sr₀.₇Dy₀.₃O₁.₁₅ on 4H-SiC", "family": "amorphous insulators on GaN and silicon carbide", "design": {"channel": "4H-SiC", "host": "Sr", "guest": "Dy", "share": 0.3, "nitrogen": 0}, "what": "one cell of amorphous Sr₀.₇Dy₀.₃O₁.₁₅", "formula": "Dy14Sr32O53", "method": "Quenched from the melt with the learned potential PET-MAD, which also gave the vibrations, and relaxed with its cell in r²SCAN (our DFT code). The gap with vibrations is from one snapshot, so its difference from the gap at rest is noisy. A gap is at Γ. It passes over one filled level for every 20 anions, and up to as many empty ones that are spread over fewer than ten atoms. Our DFT code is version 0.2.0, and VASP is version 6.6.1, in our patched build r10. PET-MAD gives forces in two ways, as the gradient of its energy and by a quicker direct prediction, which needn't agree with it. This cell was quenched with the gradient, and the glasses in the method's own check against measurements with the direct forces. The optical permittivity is from r²SCAN in VASP.", "check_against_measurements": {"summary": "Barriers for holes were compared with 18 photoemission values from three groups, mostly of simple oxides on GaN. A change of insulator within one group's values was 0.63 eV off, against 1.03 eV for predicting no change, but among the metal oxides alone it was hardly better than predicting no change. Barriers for electrons failed the same check (1.6 eV off, no better than no change), and oxynitrides, the interface's own dipole and the other properties are unchecked.", "properties": {"barrier for holes": {"bar": "missed, with an error in a change of 0.63 eV, where 0.5 was allowed and predicting no change gives 1.03", "least_change_taken_as_resolved": "0.65 eV"}}, "failed": {"barrier for electrons": "an error in a change of 1.63 eV, against a bar of 0.50 and 1.60 for predicting no change"}}, "known_limit": "Against 12 measured cases on GaN and SiC, ten of this method's conduction edges were within about 0.8 eV, as often high as low. MgO's was about 3 eV too low, and that of an oxide of Al and Ti 1.5 eV too high. So a change in the barrier for electrons between insulators was no better than predicting none. Where our DFT code holds a lanthanide's 4f shell in the core, it uses pslibrary's PAW files with an added f projector. That projector was set by agreement with VASP, so a repeat in VASP isn't wholly independent.", "caveats": ["The learned potential treated Dy as Y. DFT has Dy with its 4f shell in the core, so the edges leave out any 4f levels.", "By our own rule, a cell is partly crystallised if its cations' strongest Bragg peak is over half a perfect crystal's. Glassy ones have 0.15 to 0.4 of it, and some lie between.", "The hybrid's gaps of these glasses can miss those of real films by about 2 eV either way. Silica's is 9.9 eV against a measured 8.9 (Afanas'ev and Stesmans, 2000), and MgO's barriers on GaN are 2.3 eV for holes and 0.1 for electrons, against a measured 1.2 and 2.8 (Supardan and colleagues, 2019)."], "quench_ps": 13.8, "partly_crystallised": false, "density_g_cm3": 5.425, "optical_permittivity_zz": 3.458, "gap_ev": {"r2scan": 3.002, "hse06": 3.953, "dielectric_dependent_pbe0": 5.01, "dielectric_dependent_pbe0_with_vibrations": 4.966}, "cations": {"Dy": {"anions_around": 5.214, "median_bond_angstrom": 2.243}, "Sr": {"anions_around": 5.344, "median_bond_angstrom": 2.522}}, "largest_force_left_ev_angstrom": 0.126, "structure_from_learned_potential": {"lattice_angstrom": [[12.277, 0.0, 0.0], [0.0, 12.277, 0.0], [0.0, 0.0, 12.277]], "sites_fractional": [["O", 0.8107, 0.5987, 0.1398], ["Dy", 0.3696, 0.0793, 0.5335], ["Sr", 0.4339, 0.4165, 0.0285], ["O", 0.6372, 0.1249, 0.1408], ["O", 0.5803, 0.465, 0.5484], ["Sr", 0.9411, 0.1748, 0.4821], ["O", 0.9104, 0.5181, 0.5894], ["Dy", 0.4874, 0.1815, 0.225], ["Sr", 0.8864, 0.3453, 0.7117], ["O", 0.3991, 0.6633, 0.49], ["Sr", 0.239, 0.1383, 0.0833], ["O", 0.7408, 0.9724, 0.7026], ["Sr", 0.4954, 0.6524, 0.1504], ["O", 0.0944, 0.5271, 0.0972], ["O", 0.3902, 0.6032, 0.9835], ["Sr", 0.0327, 0.864, 0.0593], ["O", 0.0924, 0.5782, 0.3921], ["O", 0.9136, 0.8217, 0.2057], ["Sr", 0.0149, 0.112, 0.9491], ["O", 0.9113, 0.7941, 0.6622], ["Sr", 0.7473, 0.5304, 0.4543], ["Sr", 0.7763, 0.9062, 0.8907], ["O", 0.6183, 0.0689, 0.8867], ["O", 0.6293, 0.75, 0.5857], ["Sr", 0.9423, 0.0045, 0.6882], ["O", 0.8417, 0.04, 0.018], ["Sr", 0.2155, 0.2701, 0.4624], ["O", 0.6928, 0.8796, 0.329], ["Sr", 0.2016, 0.5859, 0.9454], ["Sr", 0.2098, 0.4034, 0.2003], ["Dy", 0.9974, 0.4409, 0.4391], ["Sr", 0.5333, 0.7886, 0.397], ["O", 0.5728, 0.3362, 0.3084], ["O", 0.7313, 0.2715, 0.8359], ["O", 0.3049, 0.2062, 0.6415], ["O", 0.9201, 0.1267, 0.2962], ["O", 0.6173, 0.6113, 0.3156], ["Sr", 0.7819, 0.8701, 0.5193], ["O", 0.8615, 0.4088, 0.3301], ["O", 0.01, 0.9331, 0.8567], ["O", 0.0826, 0.3259, 0.3293], ["Sr", 0.0716, 0.9778, 0.3468], ["Dy", 0.689, 0.14, 0.7223], ["O", 0.3593, 0.2818, 0.1453], ["Sr", 0.9746, 0.4177, 0.9768], ["Sr", 0.9866, 0.619, 0.2239], ["Dy", 0.751, 0.6257, 0.9802], ["O", 0.8123, 0.4965, 0.8563], ["Sr", 0.4436, 0.3426, 0.6417], ["Sr", 0.3129, 0.9505, 0.2738], ["O", 0.148, 0.7647, 0.9297], ["Dy", 0.7672, 0.7349, 0.2635], ["O", 0.5331, 0.149, 0.6389], ["O", 0.8297, 0.305, 0.0832], ["Sr", 0.7966, 0.641, 0.7096], ["Sr", 0.0179, 0.741, 0.5022], ["O", 0.1477, 0.9771, 0.1587], ["O", 0.0737, 0.2638, 0.0784], ["O", 0.445, 0.8841, 0.8836], ["O", 0.3757, 0.5201, 0.2362], ["Sr", 0.1137, 0.5169, 0.6526], ["Dy", 0.4842, 0.705, 0.8835], ["O", 0.4051, 0.7121, 0.7225], ["Sr", 0.2556, 0.913, 0.8541], ["O", 0.6053, 0.5973, 0.7896], ["Dy", 0.0188, 0.7673, 0.8034], ["O", 0.2319, 0.0791, 0.4207], ["Sr", 0.7133, 0.4271, 0.1906], ["Dy", 0.2886, 0.7747, 0.586], ["Sr", 0.158, 0.253, 0.7619], ["Dy", 0.4763, 0.4721, 0.376], ["Dy", 0.9552, 0.2724, 0.2122], ["Dy", 0.5201, 0.6213, 0.6231], ["O", 0.8662, 0.7287, 0.8917], ["O", 0.195, 0.8169, 0.4343], ["O", 0.9487, 0.9807, 0.4978], ["Sr", 0.541, 0.9017, 0.7085], ["Dy", 0.7302, 0.1767, 0.9993], ["O", 0.7819, 0.217, 0.585], ["O", 0.8474, 0.6921, 0.4079], ["Sr", 0.4277, 0.1484, 0.8313], ["O", 0.3562, 0.3979, 0.4768], ["O", 0.3671, 0.9296, 0.6258], ["O", 0.4056, 0.0493, 0.1383], ["O", 0.6269, 0.7595, 0.9999], ["Dy", 0.6425, 0.4261, 0.855], ["Sr", 0.6259, 0.2214, 0.4609], ["O", 0.4086, 0.7861, 0.2517], ["O", 0.2381, 0.1094, 0.8881], ["O", 0.1422, 0.713, 0.671], ["Sr", 0.7957, 0.0062, 0.2159], ["O", 0.4778, 0.342, 0.8437], ["O", 0.0615, 0.3328, 0.5736], ["Sr", 0.5377, 0.9543, 0.043], ["Sr", 0.2695, 0.6631, 0.3338], ["O", 0.1083, 0.4447, 0.8253], ["O", 0.4787, 0.1059, 0.3904], ["O", 0.62, 0.4846, 0.0194], ["O", 0.9784, 0.1827, 0.7765]]}, "structure_after_r2scan": {"lattice_angstrom": [[12.064, -0.28, 0.406], [-0.28, 12.434, -0.143], [0.406, -0.143, 12.114]], "sites_fractional": [["O", 0.8246, 0.612, 0.1379], ["Dy", 0.4266, 0.0902, 0.5111], ["Sr", 0.4239, 0.4255, 0.038], ["O", 0.5907, 0.1194, 0.1175], ["O", 0.5886, 0.4581, 0.5335], ["Sr", 0.9575, 0.1717, 0.4741], ["O", 0.9226, 0.5442, 0.555], ["Dy", 0.4619, 0.1816, 0.2418], ["Sr", 0.9205, 0.3401, 0.7086], ["O", 0.4069, 0.6553, 0.4993], ["Sr", 0.1951, 0.1442, 0.1414], ["O", 0.7358, 0.975, 0.6986], ["Sr", 0.5008, 0.6468, 0.1522], ["O", 0.0964, 0.5041, 0.074], ["O", 0.3774, 0.603, 0.9845], ["Sr", 0.9554, 0.881, 0.0338], ["O", 0.1046, 0.5581, 0.3404], ["O", 0.8071, 0.8747, 0.1629], ["Sr", 0.0224, 0.1138, 0.9375], ["O", 0.9381, 0.7927, 0.6627], ["Sr", 0.7558, 0.5522, 0.4454], ["Sr", 0.7315, 0.9059, 0.8861], ["O", 0.6022, 0.0715, 0.8736], ["O", 0.688, 0.6949, 0.5693], ["Sr", 0.9625, 0.9968, 0.6908], ["O", 0.8351, 0.0431, 0.9755], ["Sr", 0.2293, 0.2692, 0.4596], ["O", 0.6957, 0.8733, 0.3723], ["Sr", 0.1947, 0.5849, 0.9191], ["Sr", 0.1933, 0.4107, 0.1985], ["Dy", 0.9972, 0.437, 0.4232], ["Sr", 0.5171, 0.8107, 0.4136], ["O", 0.5476, 0.3377, 0.3057], ["O", 0.7421, 0.2725, 0.8356], ["O", 0.3147, 0.1952, 0.6139], ["O", 0.8674, 0.1234, 0.3028], ["O", 0.6154, 0.6086, 0.3113], ["Sr", 0.7903, 0.8678, 0.538], ["O", 0.8417, 0.3902, 0.3387], ["O", 0.0618, 0.9325, 0.8491], ["O", 0.0717, 0.2952, 0.3208], ["Sr", 0.9529, 0.9422, 0.3041], ["Dy", 0.6928, 0.1464, 0.712], ["O", 0.3506, 0.2725, 0.1352], ["Sr", 0.9726, 0.3998, 0.9701], ["Sr", 0.0194, 0.6464, 0.1736], ["Dy", 0.7586, 0.6334, 0.9817], ["O", 0.8228, 0.5062, 0.8625], ["Sr", 0.4539, 0.333, 0.6575], ["Sr", 0.2711, 0.938, 0.2927], ["O", 0.0936, 0.7409, 0.9805], ["Dy", 0.759, 0.7426, 0.262], ["O", 0.5559, 0.1747, 0.6117], ["O", 0.8067, 0.3002, 0.0875], ["Sr", 0.815, 0.6368, 0.709], ["Sr", 0.0295, 0.7238, 0.496], ["O", 0.1055, 0.9531, 0.1628], ["O", 0.0483, 0.2539, 0.0778], ["O", 0.4256, 0.8691, 0.9168], ["O", 0.3766, 0.5134, 0.2431], ["Sr", 0.1746, 0.4974, 0.6318], ["Dy", 0.4861, 0.7022, 0.8852], ["O", 0.4503, 0.7435, 0.7145], ["Sr", 0.2332, 0.9181, 0.9791], ["O", 0.6025, 0.5792, 0.7863], ["Dy", 0.036, 0.7685, 0.8084], ["O", 0.3228, 0.1192, 0.3653], ["Sr", 0.7045, 0.4364, 0.1904], ["Dy", 0.3091, 0.7729, 0.6007], ["Sr", 0.1959, 0.2362, 0.7756], ["Dy", 0.4715, 0.4758, 0.3892], ["Dy", 0.9231, 0.2639, 0.2148], ["Dy", 0.5401, 0.6149, 0.6222], ["O", 0.8595, 0.7556, 0.89], ["O", 0.2173, 0.7995, 0.4543], ["O", 0.9649, 0.9843, 0.4939], ["Sr", 0.5057, 0.9385, 0.7418], ["Dy", 0.7207, 0.1697, 0.9889], ["O", 0.8059, 0.2286, 0.5875], ["O", 0.9059, 0.7411, 0.348], ["Sr", 0.4272, 0.1535, 0.9619], ["O", 0.3398, 0.4216, 0.5154], ["O", 0.4168, 0.9246, 0.5662], ["O", 0.3587, 0.0297, 0.1291], ["O", 0.6174, 0.7495, 0.9978], ["Dy", 0.65, 0.424, 0.8627], ["Sr", 0.6715, 0.2624, 0.4469], ["O", 0.4207, 0.8045, 0.2437], ["O", 0.2326, 0.1147, 0.9314], ["O", 0.1742, 0.6882, 0.7054], ["Sr", 0.7037, 0.0272, 0.2548], ["O", 0.4835, 0.3352, 0.8632], ["O", 0.0653, 0.3472, 0.5536], ["Sr", 0.5072, 0.9227, 0.0856], ["Sr", 0.2814, 0.6575, 0.3388], ["O", 0.1252, 0.4231, 0.8075], ["O", 0.5569, 0.1069, 0.3735], ["O", 0.6182, 0.4957, 0.0264], ["O", 0.0073, 0.1789, 0.7601]]}, "run_times": ["r²SCAN and HSE06 on the channel's crystal in our DFT code (8 atoms): 8 s on 16 vCPUs (Intel Xeon).", "melt and quench of the insulator on the channel with PET-MAD, 10 runs (266 atoms): 565 to 1,696 s each on 16 vCPUs (AMD EPYC, Intel Xeon).", "r²SCAN relaxation of the stack in our DFT code, 10 runs (362 atoms): 234 to 939 s each on 16 vCPUs (AMD EPYC, Intel Xeon).", "melt, quench and vibrations of the glass with PET-MAD, on its energy's gradient, 6 runs (99 atoms): 2,549 to 3,080 s each on 4 vCPUs (AMD EPYC).", "r²SCAN relaxation of the glass in our DFT code, 6 runs (99 atoms): 156 to 562 s each on 16 vCPUs (AMD EPYC, Intel Xeon).", "levels of the glass in our DFT code, once with HSE06 and twice with dielectric-dependent PBE0, 6 runs (99 atoms): 251 to 494 s each on 16 vCPUs (AMD EPYC, Intel Xeon)."]}